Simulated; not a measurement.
{"formula": "Y3Pt2Ge4", "space_group": "C2/m", "property": "Bader charges", "method": {"name": "r²SCAN, with Bader's analysis of the density", "program": "our DFT code", "known_error": "In our tests on over 100 crystals, our DFT code's and VASP's mean charges of an element differed by 0.01 e in the median, and by about 0.3 e at most, in perchlorates, where our DFT code's match a calculation with all the electrons."}, "notes": ["Sites are numbered by element in the order of the structure's list, and are given only where an element's atoms differ by 0.05 e or more.", "A Bader charge is not an oxidation state: in a salt it's usually smaller, and in an alloy it also counts how the atoms share the space.", "Our own script averages the atoms' charges, and gives any maximum of the density on a bond between two like atoms of a non-metal or metalloid to those atoms.", "Electrons between the atoms, as in an electride, count as an atom's unless the density has a maximum there.", "The values leave out spin–orbit coupling."], "values": {"mean_charges_e": {"Y": 1.8, "Pt": -1.57, "Ge": -0.57}, "charges_of_unlike_sites_e": {"Ge1": -0.47, "Ge2": -0.66}, "mean_basin_volumes_Å3": {"Y": 15.6, "Pt": 26.9, "Ge": 21.5}}, "structure": {"cell": {"a": 10.823, "b": 4.286, "c": 8.257, "beta": 103.12}, "sites": [["Y", "2a", 0, 0, 0], ["Y", "4i", 0.3344, 0, 0.3368], ["Pt", "4i", 0.3929, 0, 0.7204], ["Ge", "4i", 0.0546, 0, 0.3847], ["Ge", "4i", 0.2745, 0, 0.9355]], "relaxed_in": "r²SCAN", "starting_structure": "a calculated one from the Alexandria database"}, "ground_state": {"method": "r²SCAN", "program": "our DFT code", "energy_above_hull_meV_per_atom": 3, "magnetic_order": "none"}, "run_times": {"this_property": ["Our DFT code, r²SCAN single point with Bader charges (9 atoms, 480 k-points): 13 s on 16 vCPUs (AMD EPYC)."]}}